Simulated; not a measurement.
{"formula": "Sr2MgAsP", "space_group": "Cmc2_1", "property": "Seebeck coefficient against doping and temperature", "of": {"carriers": "holes"}, "method": {"name": "Boltzmann equation at a constant relaxation time, on r²SCAN's bands with spin–orbit coupling and without rVV10", "program": "The DFT code and BoltzTraP2 26.3.1", "known_error": "In our only tests with gaps over 1 eV in r²SCAN, on three oxides and TiCoSb, whose gaps reach 2.2 eV, it fell short of all 14 measured coefficients, typically by a third. Our checks add no k-points between the lines that a note describes, so a value can occasionally be off by several times what they show, above all where many bands cross near an edge, as in a supercell."}, "notes": ["Each mass is that of one parabolic band with as many holes and the same conductivity or Seebeck coefficient.", "The values without an axis are for grains of all orientations side by side.", "While one sign of carrier conducts, the coefficient depends on how the relaxation time changes with energy, and not on its length. The second set of values has scattering in proportion to the density of states, which in doped crystals missed measurements by more, nearly always falling short, and sometimes had the wrong sign.", "The highest power factor is sought among the dopings of 10¹⁷ to 10²¹ per cm³ that give the coefficient the carriers' own sign, and leave the Fermi level within 0.5 eV of the gap.", "Doping only moves the Fermi level in the static crystal's bands, which is crude at 10²¹ per cm³. Phonon drag and polarons are left out, and whether the crystal can be so doped or so heated isn't calculated.", "The remaining notes are on the crystal's structure and ground state.", "The gap in r²SCAN+rVV10 is typically 20 to 30% too narrow, by our tests."], "values": {"net_doping_per_cm3": [1e+18, 1e+19, 1e+20, 1e+21], "seebeck_coefficient_microvolt_per_K": {"300 K": [473, 279, 118, 42], "600 K": [587, 390, 208, 85], "900 K": [660, 462, 272, 121]}, "seebeck_coefficient_with_scattering_by_density_of_states_microvolt_per_K": {"300 K": [411, 217, 58, 3], "600 K": [506, 309, 127, 19], "900 K": [569, 372, 183, 42]}, "seebeck_coefficient_by_axis_microvolt_per_K": {"a": {"300 K": [471, 277, 116, 40], "600 K": [583, 387, 205, 82], "900 K": [656, 458, 268, 119]}, "b": {"300 K": [466, 272, 106, 66], "600 K": [577, 380, 200, 119], "900 K": [669, 472, 286, 158]}, "c": {"300 K": [485, 292, 137, 34], "600 K": [606, 410, 225, 72], "900 K": [666, 468, 275, 102]}}, "conductivity_over_relaxation_time_1e18_per_ohm_m_s": {"300 K": [0.038, 0.37, 3.2, 20], "600 K": [0.03, 0.29, 2.7, 19], "900 K": [0.024, 0.24, 2.3, 17]}, "conductivity_over_relaxation_time_by_axis_1e18_per_ohm_m_s": {"a": {"300 K": [0.078, 0.77, 6.4, 38], "600 K": [0.06, 0.59, 5.4, 36], "900 K": [0.048, 0.47, 4.5, 33]}, "b": {"300 K": [0.018, 0.18, 1.4, 7.3], "600 K": [0.013, 0.13, 1.1, 8.0], "900 K": [0.01, 0.1, 0.98, 8.2]}, "c": {"300 K": [0.018, 0.18, 1.7, 14], "600 K": [0.017, 0.16, 1.6, 12], "900 K": [0.014, 0.14, 1.4, 11]}}, "undoped_seebeck_coefficient_microvolt_per_K": {"900 K": -380}, "undoped_seebeck_coefficient_with_scattering_by_density_of_states_microvolt_per_K": {"900 K": -660}, "undoped_seebeck_coefficient_by_axis_microvolt_per_K": {"a": {"900 K": -399}, "b": {"900 K": -256}, "c": {"900 K": -394}}, "undoped_conductivity_over_relaxation_time_1e18_per_ohm_m_s": {"900 K": 0.00053}, "undoped_conductivity_over_relaxation_time_by_axis_1e18_per_ohm_m_s": {"a": {"900 K": 0.0011}, "b": {"900 K": 0.0002}, "c": {"900 K": 0.00031}}, "undoped_carriers_of_each_sign_per_cm3": {"900 K": 6600000000000000.0}, "fermi_level_below_the_valence_band_top_eV": {"300 K": [-0.08, -0.02, 0.07, 0.26], "600 K": [-0.22, -0.1, 0.03, 0.25], "900 K": [-0.4, -0.22, -0.03, 0.22]}, "conductivity_mass_in_electron_masses": {"300 K": [0.74, 0.75, 0.88, 1.4], "600 K": [0.95, 0.96, 1.0, 1.5], "900 K": [1.2, 1.2, 1.2, 1.6]}, "seebeck_mass_in_electron_masses": {"300 K": [0.85, 0.86, 0.95, 1.4], "600 K": [1.0, 1.0, 1.1, 1.5], "900 K": [1.2, 1.2, 1.3, 1.5]}, "highest_power_factor_over_relaxation_time_1e10_W_per_m_K2_s": {"300 K": null, "600 K": 14, "900 K": 26}, "doping_at_that_power_factor_per_cm3": {"300 K": null, "600 K": 4e+20, "900 K": 8e+20}, "seebeck_coefficient_at_that_power_factor_microvolt_per_K": {"300 K": null, "600 K": 119, "900 K": 134}, "gap_of_these_bands_eV": 1.5}, "structure": {"cell": {"a": 4.363, "b": 16.485, "c": 7.674}, "sites": [["Sr", "4a", 0, 0.0396, 0], ["Sr", "4a", 0, 0.2067, 0.3433], ["Mg", "4a", 0, 0.4039, 0.1506], ["As", "4a", 0, 0.4388, 0.7984], ["P", "4a", 0, 0.1701, 0.7307]], "relaxed_in": "r²SCAN+rVV10", "starting_structure": "a calculated one from the Open Quantum Materials Database"}, "ground_state": {"method": "r²SCAN+rVV10", "program": "dft", "energy_above_hull_meV_per_atom": 0, "magnetic_order": "none"}, "notes_on_the_results": {"notes": ["The bands have a gap of 1.50 eV, against a gap of 1.52 eV without spin–orbit coupling.", "Within 0.3 eV of their top, the valence bands have maxima at Γ (one valley), at Γ (one valley, 0.19 eV lower) and at Γ (one valley, 0.29 eV lower).", "The sums count the calculated bands' states within 1.2 eV of the band edges, with BoltzTraP2's limit on the Fermi function's argument (fd._FD_XMAX) set to 60. For the second set, our script finds the mean squared velocity at each energy in bins of 0.005 meV, on up to eight randomly shifted k-meshes.", "BoltzTraP2 interpolated the bands from 307 k-points that symmetry leaves distinct, and misses further points near the edges by about 1 meV. The crystal's lattice planes lie up to 8.2 Å apart, so each k-point near a band edge was put on a line of 16 across the zone, at right angles to those planes. As a check, the sums were repeated with lines of half as many, and with a Fourier series that is smoother from one line to the next, each time with other random shifts. That changes the given tables of Seebeck coefficients and conductivities by 1% or less, with a coefficient's size taken as at least 86 μV/K and at most 500. Any that it changes by over 5%, or doesn't give, is null, as is an axis's coefficient wherever its conductivity is. So is any mass or power factor that rests on one, or itself changes by over 10%, or whose best doping isn't settled.", "The undoped values hang on the gap, and the coefficient above all on the assumption that electrons and holes have the same relaxation time. At 900 K they hold only for a perfect crystal, since a real one's defects can outnumber so few carriers. At 300 and 600 K so few carriers cross the gap that they aren't given."]}, "run_times": {"this_property": ["r²SCAN single point, 2 runs (10 atoms): 8 s (40 k-points) and 26 s (160 k-points) on 4 vCPUs (AMD EPYC).", "r²SCAN single point with band energies, 2 runs (10 atoms, 40 k-points): 13 s (bands at 8 k-points) and 22 s (bands at 45 k-points) on 4 vCPUs (AMD EPYC).", "r²SCAN+SOC single point with band energies, 3 runs (10 atoms, 40 k-points): from 19 s (bands at 37 k-points) to 34 s (bands at 73 k-points) on 16 vCPUs (AMD EPYC), summing to 86 s.", "r²SCAN+SOC single point with band energies (10 atoms, 40 k-points, bands at 174 k-points): 2.4 min on 16 vCPUs (Intel Xeon).", "BoltzTraP2, band interpolation and Boltzmann transport, 3 runs (10 atoms, 20 bands): from 19 s to 24 s (both of those: 307 irreducible k-points) on 4 vCPUs (Intel Xeon), summing to 64 s.", "BoltzTraP2, band interpolation and search for valleys (10 atoms, 20 bands, 139 irreducible k-points): 3 s on 4 vCPUs (AMD EPYC).", "Together these used 70 vCPU-minutes."]}}